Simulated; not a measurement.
{"formula": "WO3", "space_group": "Pbcm", "property": "point defect", "of": {"defect": "O vacancy", "site": ["O", "4d", 0.4958, 0.7374, 0.25]}, "method": {"name": "HSE06 supercell at one k-point, with the atoms relaxed from where r²SCAN left them after a search in PBEsol, and corrected for its size, with r²SCAN's changes of energy in a larger supercell of 128 atoms", "program": "VASP 6.6.1, with our DFT code for the band gap and the permittivities, and pydefect 0.10.1 for the correction", "known_error": "Seven anion vacancies' levels were 0.5 eV from measured ones on average; those tests had no larger supercell and no relaxation in the hybrid."}, "notes": ["An element's sites are numbered in the order in which the structure lists them.", "A shallow level's depth isn't the hybrid's own, since the model takes its mass and permittivity from the study in r²SCAN. In such a compound of W, HSE06's gap may be too wide as well as too narrow, and the levels' depths err with it.", "The remaining notes are on the crystal's structure and ground state.", "A real form can lie above another if it is made at high pressure or temperature. DFT can also misrank two forms, as r²SCAN puts rutile above anatase, and hcp Co above bcc.", "The gap in r²SCAN is typically 20 to 30% too narrow, by our tests."], "caution": "Some of these results are doubtful; see the notes after them.", "values": {"host_band_gap_eV": 2.82, "stable_charges": [2, 1, 0], "further_charges_may_be_stable": true, "transition_levels": [{"charges": "+2/+1", "above_valence_band_eV": 2.8, "below_conduction_band_eV": 0.02, "kind": "shallow donor"}, {"charges": "+1/0", "above_valence_band_eV": 2.82, "below_conduction_band_eV": 0.0, "kind": "shallow donor"}]}, "structure": {"cell": {"a": 3.874, "b": 7.728, "c": 7.461}, "sites": [["W", "4d", 0.0495, 0.2182, 0.25], ["O", "4c", 0.9957, 0.25, 0], ["O", "4d", 0.005, 0.9905, 0.25], ["O", "4d", 0.4958, 0.7374, 0.25]], "relaxed_in": "r²SCAN", "starting_structure": "a calculated one from the Materials Project"}, "ground_state": {"method": "r²SCAN", "program": "our DFT code", "energy_above_hull_meV_per_atom": 7, "magnetic_order": "none"}, "notes_on_the_results": {"notes": ["The perfect crystal gains by a distortion that a defect or a carrier set off in another calculation, so it is probably unstable at 0 K, and these numbers are for the undistorted form.", "Charges from +2 to 0 were calculated, in a supercell of 64 atoms whose images lie 10.7 Å apart. There, at one mean-value k-point, away from Γ, VASP relaxed 19 defect structures with PBEsol, and then, with r²SCAN, the best at each charge that the defect held. A relaxation stops, often at its first step in the second functional, once it is predicted to gain under 4 meV more in the first or 8 meV in the second, and that gain is counted. One that runs out of steps may have up to 50 meV left. The size correction (after Kumagai and Oba) uses a static permittivity of 13 to over 200 by axis. Each of three sites of O had its own search through the charges. The numbers here are for the site O3, on which the defect costs least in r²SCAN, to within 0.1 eV, in mid-gap.", "VASP then relaxed the perfect cell and three of the defect's structures in HSE06, on the same lattice. The perfect cell's atoms moved by up to 0.01 Å, which gained 0.04 eV, and the defect's structures were given the same moves beforehand. The valence-band top is the perfect cell's highest level, moved by r²SCAN's step from its k-point to the true top. The gap of 2.82 eV is HSE06's by our DFT code on r²SCAN's structure, plus the 0.07 eV by which relaxing widened it at the cell's k-point. These values leave out spin–orbit coupling, which narrows the ground state's gap by 0.07 eV.", "With r²SCAN, VASP also relaxed the states that are stable or nearly so in a larger supercell, of 128 atoms whose images lie 13.2 Å apart, and corrected them likewise. That changed their energies by −0.25 eV at +2 and −0.04 eV at +1. HSE06 wasn't run in that cell, and its energies at those charges are given the same changes.", "As the Fermi level rises through the gap, the defect's charge goes from +2 to +1, then 0. (+2/+1) is shallow: no deeper state of its electron was found, and a hydrogen-like model with a calculated band mass of 0.41 free-electron masses binds it by roughly 0.016 eV. (+1/0) is shallow: no deeper state of its electron was found, and a hydrogen-like model with a calculated band mass of 0.41 free-electron masses binds it by under 0.01 eV. No negative state was found to be stable in the gap.", "Counting from the valence-band top, the study from r²SCAN's energies, in HSE06's gap of 2.75 eV on r²SCAN's structure, has (+2/+1) shallow, about 0.016 eV from the conduction-band bottom by a hydrogen-like model; (+1/0) shallow, under 0.01 eV from the conduction-band bottom by a hydrogen-like model.", "At a charge of +2, its 2 nearest W (at first 1.76 to 2.13 Å away) move by 0.1 to 0.5 Å outwards.", "The defect's own relaxation in HSE06 gained 0.01 eV at +2 and 0.02 eV at +1.", "No run was made at a negative charge, since the search stops where PBEsol shows no level of the defect's own for more electrons, so such a state isn't ruled out.", "The levels on the other sites are only for information, and are from r²SCAN's energies in the first supercell, counted from HSE06's valence-band top. On O2 it costs 0.01 eV more in mid-gap, and has (+2/+1) at 2.44 eV; (+1/0) not settled. On O1 it costs 0.92 eV more in mid-gap, and has (+2/+1) at 2.61 eV; (+1/0) not settled. So a lower state on another site may have been missed.", "The remaining notes are on the crystal's structure and ground state.", "The crystal's relaxation began in space group P2_1/c with 16 atoms in the primitive cell, and ended within 0.03 Å of the higher symmetry of space group Pbcm.", "The crystal lies 7 meV per atom above another structure of this formula, a measured one (COD 2106293) in space group P-1."]}, "run_times": {"this_property": ["Our DFT code, r²SCAN single point (16 atoms, 54 k-points): 20 s on 4 vCPUs (Intel Xeon).", "Our DFT code, r²SCAN single point (16 atoms, 192 k-points): 9 s on 16 vCPUs (AMD EPYC).", "Our DFT code, HSE06 single point with band energies (16 atoms, 54 k-points, bands at 2 k-points): 53 s on 16 vCPUs (AMD EPYC).", "Our DFT code, r²SCAN single point with band energies (16 atoms, 96 k-points, bands at 4 k-points): 15 s on 4 vCPUs (Intel Xeon).", "Our DFT code, r²SCAN DFPT Γ-point phonons, permittivity and Born charges with their ground state (16 atoms, 72 k-points, further k-points of its own for the field's response): 78 s on 16 vCPUs (AMD EPYC).", "pydefect, finite-size charge corrections, 32 runs: 2 to 8 s each on 4 vCPUs, summing to 96 s.", "Its runs, timed or not, include those on the perfect crystal, and the semilocal search for the defect's structures."]}}